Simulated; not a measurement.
{"series": "Permittivity and gap: perovskite SrTiO₃ with n times 1 Ca for Ti and 1 O vacancy, in the lowest arrangement found, stress-free", "what_changes": "the share", "about": "These values are gathered from the members' own records, and the series may have further members that aren't given here. A pair of members is compared in the methods that have both. The methods disagree on it if two put it in opposite orders, each by more than any stated margin, and it's otherwise too close to tell if one is within that margin. Signs are counted likewise. A percentage is null where the mean size is within the margin. Agreement between methods doesn't show that they're right.", "quantities": [{"quantity": "1000 over the mean static permittivity", "methods_and_checks": [{"for": ["n = 0"], "about": "DFT in VASP at 0 K, in small ordered cells, from structures that the learned potential PET-MAD proposed. Each functional has its own relaxations. A ferroelectric cell's permittivity is that of one frozen domain. So a dopant or strain that makes it more polar can lower it here, and yet raise it at room temperature, by bringing the Curie point nearer. No such permittivity has a check against measurements. Of the checks against measurements that bear on such cells, r²SCAN+rVV10 passed 2 and missed 2, as the members' records say. Undoped SrTiO₃ is slightly ferroelectric here in r²SCAN+rVV10 and PBEsol, but not in the LDA, so a change that undoes this can raise its permittivity. The real crystal isn't polar even when cold, because of its ions' quantum motion, which is left out here."}, {"for": ["n = 1 in 8 formula units, Sr₈Ti₇CaO₂₃", "n = 1 in 4 formula units, Sr₄Ti₃CaO₁₁"], "about": "DFT in VASP at 0 K, in small ordered cells, from structures that the learned potential PET-MAD proposed. Each functional has its own relaxations. A ferroelectric cell's permittivity is that of one frozen domain. So a dopant or strain that makes it more polar can lower it here, and yet raise it at room temperature, by bringing the Curie point nearer. No such permittivity has a check against measurements. Of the checks against measurements that bear on such cells, r²SCAN+rVV10 passed 2 and missed 3, as the members' records say. It missed the check of changes with doping and alloying. A doped cell is one arrangement in one shape of cell, either of which can decide the sign of a change. Undoped SrTiO₃ is slightly ferroelectric here in r²SCAN+rVV10 and PBEsol, but not in the LDA, so a change that undoes this can raise its permittivity. The real crystal isn't polar even when cold, because of its ions' quantum motion, which is left out here."}], "members": [{"member": "n = 0", "note": "By formal charges, its ions' shifts give a polarisation in µC/cm² of 8.6 in r²SCAN+rVV10, 13.5 in PBEsol and 0 in the LDA. Its own record lists a doubt.", "r²SCAN+rVV10": 1.5, "PBEsol": 3.1, "LDA": 1.5}, {"member": "n = 1 in 8 formula units, Sr₈Ti₇CaO₂₃", "note": "By formal charges, its ions' shifts give a polarisation in µC/cm² of 11.9 in r²SCAN+rVV10, 13.7 in PBEsol and 9.8 in the LDA. Its own record lists a doubt.", "r²SCAN+rVV10": 10.7, "PBEsol": 10.9, "LDA": 10.2}, {"member": "n = 1 in 4 formula units, Sr₄Ti₃CaO₁₁", "note": "By formal charges, its ions' shifts give a polarisation in µC/cm² of 35.2 in r²SCAN+rVV10, 36.2 in PBEsol and 35.2 in the LDA. Its own record lists a doubt.", "r²SCAN+rVV10": 27.0, "PBEsol": 24.4, "LDA": 28.8}], "agreement": {"margin": 0.4, "all methods": {"on_each_member's_sign": {"agree": 3, "disagree": 0}, "on_each_pair's_order": {"agree": 3, "disagree": 0}}, "PBEsol against r²SCAN+rVV10": {"on_each_member's_sign": {"agree": 3, "disagree": 0}, "on_each_pair's_order": {"agree": 3, "disagree": 0}, "mean_difference": -0.267, "mean_absolute_difference_as_percent_of_the_mean_size": 11.2, "mean_absolute_difference_in_changes_between_members_as_percent_of_their_mean_size": 16.5}, "LDA against r²SCAN+rVV10": {"on_each_member's_sign": {"agree": 3, "disagree": 0}, "on_each_pair's_order": {"agree": 3, "disagree": 0}, "mean_difference": 0.433, "mean_absolute_difference_as_percent_of_the_mean_size": 5.9, "mean_absolute_difference_in_changes_between_members_as_percent_of_their_mean_size": 9.0}}}, {"quantity": "the permittivity between fields of ±1 MV/cm along the most polarisable axis", "methods_and_checks": [{"for": ["n = 0"], "about": "DFT in VASP at 0 K, in small ordered cells, from structures that the learned potential PET-MAD proposed. Each functional has its own relaxations. Of the checks against measurements that bear on such cells, r²SCAN+rVV10 passed none and missed 1, as the members' records say."}, {"for": ["n = 1 in 8 formula units, Sr₈Ti₇CaO₂₃", "n = 1 in 4 formula units, Sr₄Ti₃CaO₁₁"], "about": "DFT in VASP at 0 K, in small ordered cells, from structures that the learned potential PET-MAD proposed. Each functional has its own relaxations. Of the checks against measurements that bear on such cells, r²SCAN+rVV10 passed none and missed 1, as the members' records say. A doped cell is one arrangement in one shape of cell, either of which can decide the sign of a change."}], "members": [{"member": "n = 0", "note": "The field switches it in r²SCAN+rVV10 and PBEsol. Its own record lists a doubt.", "r²SCAN+rVV10": 239.0, "PBEsol": 267.0, "LDA": 195.0}, {"member": "n = 1 in 8 formula units, Sr₈Ti₇CaO₂₃", "note": "The field switches it in every functional. Its own record lists a doubt.", "r²SCAN+rVV10": 204.0, "PBEsol": 215.0, "LDA": 181.0}, {"member": "n = 1 in 4 formula units, Sr₄Ti₃CaO₁₁", "note": "Its own record lists a doubt.", "r²SCAN+rVV10": 50.5, "PBEsol": 58.5, "LDA": 47.4}], "agreement": {"margin": 5.8, "all methods": {"on_each_member's_sign": {"agree": 3, "disagree": 0}, "on_each_pair's_order": {"agree": 3, "disagree": 0}}, "PBEsol against r²SCAN+rVV10": {"on_each_member's_sign": {"agree": 3, "disagree": 0}, "on_each_pair's_order": {"agree": 3, "disagree": 0}, "mean_difference": 15.7, "mean_absolute_difference_as_percent_of_the_mean_size": 9.5, "mean_absolute_difference_in_changes_between_members_as_percent_of_their_mean_size": 10.6}, "LDA against r²SCAN+rVV10": {"on_each_member's_sign": {"agree": 3, "disagree": 0}, "on_each_pair's_order": {"agree": 3, "disagree": 0}, "mean_difference": -23.4, "mean_absolute_difference_as_percent_of_the_mean_size": 14.2, "mean_absolute_difference_in_changes_between_members_as_percent_of_their_mean_size": 21.7}}}, {"quantity": "the gap, in eV", "methods_and_checks": [{"for": ["n = 0"], "about": "DFT in VASP at 0 K, in small ordered cells, from structures that the learned potential PET-MAD proposed. Each functional has its own relaxations, but for the hybrids and any G₀W₀, which are on the r²SCAN+rVV10 structures. Of the checks against measurements that bear on such cells, HSE06 passed 1 and missed none, as the members' records say."}, {"for": ["n = 1 in 8 formula units, Sr₈Ti₇CaO₂₃", "n = 1 in 4 formula units, Sr₄Ti₃CaO₁₁"], "about": "DFT in VASP at 0 K, in small ordered cells, from structures that the learned potential PET-MAD proposed. Each functional has its own relaxations, but for the hybrids and any G₀W₀, which are on the r²SCAN+rVV10 structures. Of the checks against measurements that bear on such cells, HSE06 passed 1 and missed none, as the members' records say. A doped cell is one arrangement in one shape of cell, either of which can decide the sign of a change."}], "members": [{"member": "n = 0", "note": "Its own record lists a doubt.", "r²SCAN+rVV10": 2.38, "PBEsol": 2.12, "LDA": 1.98, "HSE06": 3.49, "dielectric-dependent hybrid": 3.42}, {"member": "n = 1 in 8 formula units, Sr₈Ti₇CaO₂₃", "note": "Its own record lists a doubt.", "r²SCAN+rVV10": 2.41, "PBEsol": 2.09, "LDA": 1.95, "HSE06": 3.56, "dielectric-dependent hybrid": 3.7}, {"member": "n = 1 in 4 formula units, Sr₄Ti₃CaO₁₁", "note": "Its own record lists a doubt.", "r²SCAN+rVV10": 2.61, "PBEsol": 2.19, "LDA": 2.11, "HSE06": 3.77, "dielectric-dependent hybrid": 4.16}], "agreement": {"margin": 0.02, "all methods": {"on_each_member's_sign": {"agree": 3, "disagree": 0}, "on_each_pair's_order": {"agree": 2, "disagree": 1}}, "PBEsol against r²SCAN+rVV10": {"on_each_member's_sign": {"agree": 3, "disagree": 0}, "on_each_pair's_order": {"agree": 2, "disagree": 1}, "mean_difference": -0.333, "mean_absolute_difference_as_percent_of_the_mean_size": 13.5, "mean_absolute_difference_in_changes_between_members_as_percent_of_their_mean_size": 69.6}, "LDA against r²SCAN+rVV10": {"on_each_member's_sign": {"agree": 3, "disagree": 0}, "on_each_pair's_order": {"agree": 2, "disagree": 1}, "mean_difference": -0.453, "mean_absolute_difference_as_percent_of_the_mean_size": 18.4, "mean_absolute_difference_in_changes_between_members_as_percent_of_their_mean_size": 43.5}, "HSE06 against r²SCAN+rVV10": {"on_each_member's_sign": {"agree": 3, "disagree": 0}, "on_each_pair's_order": {"agree": 3, "disagree": 0}, "mean_difference": 1.14, "mean_absolute_difference_as_percent_of_the_mean_size": 46.2, "mean_absolute_difference_in_changes_between_members_as_percent_of_their_mean_size": 21.7}, "dielectric-dependent hybrid against r²SCAN+rVV10": {"on_each_member's_sign": {"agree": 3, "disagree": 0}, "on_each_pair's_order": {"agree": 3, "disagree": 0}, "mean_difference": 1.29, "mean_absolute_difference_as_percent_of_the_mean_size": 52.4, "mean_absolute_difference_in_changes_between_members_as_percent_of_their_mean_size": 221.7}}}]}